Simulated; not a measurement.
{"formula": "EuPSe3", "space_group": "P2_1/c", "property": "magnetic ground state among collinear orders", "method": {"name": "r²SCAN+rVV10", "program": "dft", "known_error": "On compounds whose moments are Eu's in our tests, it told rightly whether a magnet has a net moment or is an antiferromagnet in 40 of 65, gave a net moment to 25 of the 51 antiferromagnets, and gave moments to all 6 that have no magnetic order. Its competing phases and elements may have used one too. Put on one zero, their energies agreed within 0.13 meV per atom in nine of ten, but about one magnetic run in fifty ended in another state."}, "notes": ["The moments are spins alone, and a site's is that within a sphere whose radius is about 0.4 of its atom's shortest bond.", "r²SCAN can make the volume of a compound of divalent Eu 5% too small.", "r²SCAN puts europium's filled 4f states too high, so the real gap may be much wider than r²SCAN's."], "caution": "Some of these results are doubtful; see the notes after them.", "structure": {"cell": {"a": 6.888, "b": 7.744, "c": 11.709, "beta": 124.41}, "sites": [["Eu", "4e", 0.2101, 0.1127, 0.2509], ["P", "4e", 0.1273, 0.6057, 0.0642], ["Se", "4e", 0.1036, 0.1928, 0.9438], ["Se", "4e", 0.2824, 0.6973, 0.9546], ["Se", "4e", 0.378, 0.0075, 0.7679]], "relaxed_in": "r²SCAN+rVV10", "starting_structure": "a measured one from the Crystallography Open Database"}, "values": {"magnetic_order": "ferromagnetic", "kind_of_order_is_decided_in_this_method": false, "net_moment_μB_per_formula_unit": 7.0, "magnetisation_T": 0.63, "site_moments_μB": {"Eu": 6.87}, "list_of_orders": [{"order": "parallel spins", "energy_meV_per_magnetic_atom": 0}, {"order": "spins opposed in none of the Eu–Eu pairs at 4.83 Å, all at 5.17 Å, all at 6.23 Å, all at 6.38 Å and none at 6.89 Å", "energy_meV_per_magnetic_atom": 0.6}, {"order": "spins opposed in half of the Eu–Eu pairs at 4.83 Å, half at 5.17 Å, half at 6.23 Å, half at 6.38 Å and none at 6.89 Å", "energy_meV_per_magnetic_atom": 0.7}, {"order": "spins opposed in all of the Eu–Eu pairs at 4.83 Å, none at 5.17 Å, all at 6.23 Å, all at 6.38 Å and none at 6.89 Å", "energy_meV_per_magnetic_atom": 0.9}]}, "ground_state": {"method": "r²SCAN+rVV10", "program": "dft", "energy_above_hull_meV_per_atom": 0}, "notes_on_the_results": {"notes": ["By their coarse meshes of k-points, the list's energies can be several meV off.", "The lowest orders that were compared lie within 1 meV per magnetic atom of each other, so in this method the crystal would order only below about 10 K, if at all, unless other pairs of spins couple more strongly.", "The magnetic order is undecided, since the lowest states are too close to rank with confidence. One of them has opposed spins and no net moment, and the values are for another. The pairs that Se bridges at over 140° are Eu–Se–Eu at 6.23 to 6.89 Å (149 to 157°).", "This is the lowest state found from 13 collinear starts. The list's distances and energies, per Eu, are from rougher runs with fewer k-points, on the structure relaxed from parallel spins. With the full k-points, and relaxed only where that promised a gain, the best other state lies 0.6 meV per Eu higher. The list leaves out further states, from +0.9 up."]}}